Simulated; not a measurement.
{"formula": "Cd4Se3S", "space_group": "Pmn2_1", "property": "effective masses", "method": {"name": "r²SCAN+rVV10 without spin–orbit coupling or phonons, as the bare bands' conductivity masses, averaged over each edge's carriers at 300 K", "program": "The DFT code and BoltzTraP2 26.3.1", "known_error": "In our tests against HSE06 with spin–orbit coupling, r²SCAN's mean masses were 8% off for the electrons of 12 semiconductors and 13% off for the holes of nine, which were mostly too light."}, "notes": ["A carrier's mass is the harmonic mean over directions.", "The distance to the next band is the least at one k-point, among the states within 0.1 eV of the edge.", "The remaining notes are on the crystal's structure and ground state.", "The gap in r²SCAN+rVV10 is typically 20 to 30% too narrow, by our tests."], "structure": {"cell": {"a": 8.545, "b": 7.399, "c": 6.966}, "sites": [["Cd", "2a", 0, 0.155, 0], ["Cd", "2a", 0, 0.8301, 0.4847], ["Cd", "4b", 0.2437, 0.6706, 0.0008], ["Se", "2a", 0, 0.1633, 0.6203], ["Se", "4b", 0.2491, 0.3324, 0.121], ["S", "2a", 0, 0.8315, 0.1202]], "relaxed_in": "r²SCAN+rVV10", "starting_structure": "a calculated one from the Alexandria database"}, "values": {"electron_mass_mₑ": 0.12, "electron_masses_by_direction_mₑ": {"along c": 0.11, "along a": 0.12, "along b": 0.12}, "electron_density_of_states_mass_mₑ": 0.11, "effective_density_of_conduction_states_at_300_K_per_cm3": 9.7e+17, "conduction_bottom_at": "Γ", "distance_to_the_next_conduction_band_eV": 1.46, "hole_mass_mₑ": 1.1, "hole_masses_by_direction_mₑ": {"along a": 0.99, "along b": 1.1, "along c": 1.4}, "hole_density_of_states_mass_mₑ": 1.6, "effective_density_of_valence_states_at_300_K_per_cm3": 5e+19, "valence_top_at": "Γ", "distance_to_the_next_valence_band_eV": 0.0}, "ground_state": {"method": "r²SCAN+rVV10", "program": "dft", "energy_above_hull_meV_per_atom": 2, "magnetic_order": "none"}, "run_times": {"this_property": ["r²SCAN+rVV10 single point with band energies, 6 runs (16 atoms, 24 k-points): from 22 s (bands at 30 k-points) to 2.0 min (bands at 320 k-points) on 16 vCPUs (AMD EPYC), summing to 7.0 min.", "BoltzTraP2, band interpolation and Boltzmann transport (16 atoms, 5 bands, 426 irreducible k-points): 12 s on 4 vCPUs (AMD EPYC).", "Together these used 1.9 vCPU-hours."]}}